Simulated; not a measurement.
{"material": "HfO2 with La on 6.25% of the cation sites and compensating vacancies on 1.56% of the O sites, as a (001) film at -3% biaxial strain", "series": ["Fluorite oxides with 2 La on cation sites and 1 anion vacancy, in a cell of 32 formula units, as a (001) film at -3% strain: the host changes", "HfO2 with 2 X on cation sites and 1 anion vacancy, in a cell of 32 formula units, as a (001) film at -3% strain: the element X changes", "HfO2 with 2 La on cation sites and 1 anion vacancy, in a cell of 32 formula units, as a (001) film: the strain changes"], "method": "Plane-wave PAW DFT in our DFT code, with static nuclei, in a neutral periodic cell of 32 formula units, Hf30La2O63. Structures were searched with the learned potential PET-MAD, which also proposed the steps, and relaxed on r²SCAN+rVV10's forces at the k-point (¼, ¼, ¼). Values in r²SCAN, PBEsol and LDA are each relaxed again in that functional, on its own lattice, and HSE06's are single points on the r²SCAN+rVV10 structures. Energies, gaps and charges are taken on four k-points that include Γ, after a search for lower electronic states, which also tries spin in the main method, and in the others if the gap is narrow. A gap is between the last filled and the first empty level there, a defect's included. The smooth cutoff is centred at 570 eV, or 510 eV in HSE06. The film is a bulk cell with no surfaces, whose plane is held at this strain from the same composition's stress-free polar phase (positive is tensile). It can stretch and shear out of that plane. The polar phase's long axis is a, its polar and spacer layers alternate along b, and its polar axis is c. Space groups are those of the pure oxides. The starting state was tested for a plateau by relaxing its atoms further, towards 0.001 eV/Å, and then its cell if they moved, and any fall of over 0.5 meV per formula unit was kept. The reversed states and any minimum on a route weren't tested so. The cations are in one fixed quasi-random arrangement. Coordinations are Hoppe's effective ones, with their weighted bond lengths. The dopants' and vacancies' sites aren't searched again in the reversed state, so it can differ in energy. Uniform reversal is a climbing elastic band on which the rows of anions along c are held in step, as is the ions' net shift along a and b. The atoms are otherwise free. A barrier is its top over the starting state. That top wasn't tested for a second unstable direction, so a lower way may lie beside it. The polarisation is half the charge that a reversal moves along c, by Berry phases. Those phases, and the images' and the reversed state's energies, are at (¼, ¼, ¼). The steepest slope is the field along c at which the band's own path would run downhill throughout. Nothing is relaxed in a field, so it only estimates the intrinsic coercive field. Real films switch by nuclei and moving walls, at lower fields. The free path holds no atoms, and its barrier depends on the cell's size. It was searched with PET-MAD, on which its way between the saddles rests. The other methods have only the saddle that is highest in the main one.", "known_errors": ["The checks against measurements give mean differences, for r²SCAN+rVV10 unless another method is named. Our marks were set beforehand. A value's is in brackets, and changes between compositions or stresses have to be within 50% of their size, with 80% going the right way.", "The polarisation by the tetragonal route, against spontaneous ones inferred from Y-doped HfO2 films: 12% off on 3 values (mark 20%). This met our marks.", "That polarisation, against √3 times the remanent one of (111) HfO2 films with Ce, Y or Zr: 2.1 times as large on 5 values (mark 20%); the changes are 46% off; 2 of 2 go the right way. This missed our marks. A remanent value counts only the part of a film that is polar and switches.", "The steepest slope of a uniform reversal's energy against its polarisation, on the route where it's least, against the coercive fields along c of (111) HfO2 films with Ce, Y or Zr: 7.7 times as large on 5 values (mark 50%). This missed our marks. Films switch by nuclei and moving walls.", "Barriers have no measured values. Other dopants weren't checked, nor the effects of vacancies or strain.", "VASP's r²SCAN+rVV10 differs by 4% on 22 barriers (of 74 meV per formula unit on average).", "In undoped crystals, on 24 barriers (of 106 meV per formula unit on average), the differences from the RPA are 5% for r²SCAN+rVV10, 7% for r²SCAN, 5% for PBEsol, 9% for LDA and 12% for HSE06.", "The free path is searched twice, the second time harder, and the lower sound one is kept. ", "Our DFT code warns that the Berry phases' mesh is coarse, but 2×2×4 k-points changed 15 polarisations by 0.3% at most.", "Another quasi-random arrangement of the dopants changed 48 uniform barriers by 11% on average, and 37 meV per formula unit at most."], "doubts": ["Some of these results are doubtful; see the notes after them."], "starting_state": {"r²SCAN+rVV10": {"a_b_c_A": [5.106, 4.892, 5.203], "angles_deg": [89.9, 90.1, 90.0], "volume_per_cation_site_A3": 32.49, "by_element": {"La": {"coordination": 6.6, "bond_A": 2.387, "bader_charge_e": 2.13}, "Hf": {"coordination": 6.6, "bond_A": 2.106, "bader_charge_e": 2.71}, "O": {"coordination": 3.3, "bond_A": 2.109, "bader_charge_e": -1.36}}, "mean_anion_shifts_from_fluorite_A": {"tetragonal_along_a": 0.335, "polar_along_c": 0.309, "antipolar_along_c": 0.315}, "mean_stress_in_the_plane_GPa": -13.9}, "gap_eV": {"r²SCAN+rVV10": 4.17, "HSE06": 5.27}}, "uniform_reversal": {"by the tetragonal structure": {"motion": "The threefold oxygens go back through their fluorite sites, and the same layers end polar.", "barrier_meV_per_formula_unit": {"r²SCAN+rVV10": 86.6, "r²SCAN": 82.6, "PBEsol": 73.5, "LDA": 71.2, "HSE06": 73.3}, "polarisation_uC_per_cm2": {"r²SCAN+rVV10": 56.1, "r²SCAN": 55.0, "PBEsol": 56.2, "LDA": 57.0}, "steepest_slope_as_a_field_there_and_back_MV_per_cm": {"r²SCAN+rVV10": [22.8, 14.0], "r²SCAN": [21.5, 12.6], "PBEsol": [20.9, 13.3], "LDA": [22.6, 14.8]}, "reversed_state's_energy_meV_per_formula_unit": {"r²SCAN+rVV10": 59.8, "r²SCAN": 56.7, "PBEsol": 50.8, "LDA": 52.4}, "r²SCAN+rVV10": {"tetragonal_minimum": "a distorted one, in which only 38% of the Hf and Zr that could have eight bonds keep them", "anions'_mean_travel_against_the_cations_A": 0.563, "effective_charge_of_an_anion_over_that_travel_e": -2.05, "images": {"charge_switched_uC_per_cm2": [0.0, 6.7, 16.2, 28.9, 39.0, 49.3, 56.8, 61.5, 68.5, 77.7, 87.8, 95.0, 102.4, 112.1, 112.3], "energy_meV_per_formula_unit": [0.0, 22.7, 60.2, 74.3, 63.6, 36.5, 21.7, 32.3, 53.1, 75.8, 86.3, 80.8, 68.9, 65.3, 59.8], "largest_force_left_eV_per_A": 0.03}}, "top": {"r²SCAN+rVV10": {"a_b_c_A": [5.106, 4.892, 5.215], "angles_deg": [91.4, 89.7, 90.0], "volume_per_cation_site_A3": 32.56, "by_element": {"La": {"coordination": 7.6, "bond_A": 2.391, "bader_charge_e": 2.14}, "Hf": {"coordination": 6.5, "bond_A": 2.105, "bader_charge_e": 2.72}, "O": {"coordination": 3.3, "bond_A": 2.113, "bader_charge_e": -1.36}}, "mean_anion_shifts_from_fluorite_A": {"tetragonal_along_a": 0.241, "polar_along_c": -0.123, "antipolar_along_c": -0.102}, "mean_stress_in_the_plane_GPa": -15.7}, "gap_eV": {"r²SCAN+rVV10": 4.54, "HSE06": 5.69}}}, "with the layers changing roles": {"motion": "The spacer layers turn polar as the polar ones turn into spacers. Halfway is the Pbcn structure, or the tetragonal one where the antipolar shift vanishes.", "barrier_meV_per_formula_unit": {"r²SCAN+rVV10": 89.8, "r²SCAN": 87.8, "PBEsol": 77.3, "LDA": 74.2, "HSE06": 77.6}, "polarisation_uC_per_cm2": {"r²SCAN+rVV10": 58.9, "r²SCAN": 57.4, "PBEsol": 58.9, "LDA": 60.2}, "steepest_slope_as_a_field_there_and_back_MV_per_cm": {"r²SCAN+rVV10": [15.2, 8.5], "r²SCAN": [14.7, 7.5], "PBEsol": [13.3, 7.0]}, "reversed_state's_energy_meV_per_formula_unit": {"r²SCAN+rVV10": 48.6, "r²SCAN": 46.0, "PBEsol": 43.9, "LDA": 47.1}, "no_field": "In LDA the band takes another way, or is too irregular for one.", "antipolar_shift_near_halfway_A": {"r²SCAN+rVV10": 0.03, "r²SCAN": 0.04, "PBEsol": 0.03, "LDA": 0.02}, "r²SCAN+rVV10": {"anions'_mean_travel_against_the_cations_A": 0.593, "effective_charge_of_an_anion_over_that_travel_e": -2.05, "images": {"charge_switched_uC_per_cm2": [0.0, 7.5, 15.6, 25.0, 35.4, 45.5, 56.3, 55.8, 62.4, 72.9, 80.1, 92.4, 103.0, 110.7, 117.8], "energy_meV_per_formula_unit": [0.0, 11.1, 35.3, 60.0, 73.9, 77.9, 79.2, 80.6, 80.9, 86.9, 89.7, 79.9, 68.4, 57.5, 48.6], "largest_force_left_eV_per_A": 0.06}}, "top": {"r²SCAN+rVV10": {"a_b_c_A": [5.106, 4.892, 5.19], "angles_deg": [89.9, 90.9, 90.0], "volume_per_cation_site_A3": 32.4, "by_element": {"La": {"coordination": 7.2, "bond_A": 2.367, "bader_charge_e": 2.12}, "Hf": {"coordination": 6.6, "bond_A": 2.111, "bader_charge_e": 2.72}, "O": {"coordination": 3.3, "bond_A": 2.118, "bader_charge_e": -1.36}}, "mean_anion_shifts_from_fluorite_A": {"tetragonal_along_a": 0.249, "polar_along_c": -0.086, "antipolar_along_c": 0.094}, "mean_stress_in_the_plane_GPa": -16.1}, "gap_eV": {"r²SCAN+rVV10": 4.13, "HSE06": 5.26}}}, "across the cation planes": {"motion": "The threefold oxygens go on through a plane of cations, by the Pbcm structure. That moves charge the opposite way to the other two routes.", "barrier_meV_per_formula_unit": {"r²SCAN+rVV10": 117.1, "r²SCAN": 126.5, "PBEsol": 115.8, "LDA": 114.8, "HSE06": 130.9}, "polarisation_uC_per_cm2": {"r²SCAN+rVV10": 63.8, "r²SCAN": 64.7, "PBEsol": 64.3, "LDA": 65.0}, "steepest_slope_as_a_field_there_and_back_MV_per_cm": {"r²SCAN+rVV10": [30.1, 31.4], "r²SCAN": [20.6, 20.5], "PBEsol": [20.4, 19.1], "LDA": [21.8, 19.8]}, "reversed_state's_energy_meV_per_formula_unit": {"r²SCAN+rVV10": 6.6, "r²SCAN": 6.2, "PBEsol": 5.3, "LDA": 5.3}, "r²SCAN+rVV10": {"anions'_mean_travel_against_the_cations_A": 0.669, "effective_charge_of_an_anion_over_that_travel_e": -1.96, "images": {"charge_switched_uC_per_cm2": [0.0, 6.6, 14.3, 22.4, 31.3, 40.8, 49.0, 57.1, 61.9, 66.3, 72.2, 82.4, 94.1, 103.5, 112.6, 120.8, 127.6], "energy_meV_per_formula_unit": [0.0, 8.8, 36.0, 67.9, 93.6, 110.8, 116.1, 109.1, 99.2, 67.4, 103.9, 117.2, 101.7, 71.2, 37.7, 14.0, 6.6], "largest_force_left_eV_per_A": 0.07}}, "top": {"r²SCAN+rVV10": {"a_b_c_A": [5.106, 4.892, 5.197], "angles_deg": [90.2, 90.3, 90.0], "volume_per_cation_site_A3": 32.45, "by_element": {"La": {"coordination": 6.5, "bond_A": 2.384, "bader_charge_e": 2.11}, "Hf": {"coordination": 6.3, "bond_A": 2.105, "bader_charge_e": 2.71}, "O": {"coordination": 3.1, "bond_A": 2.103, "bader_charge_e": -1.35}}, "mean_anion_shifts_from_fluorite_A": {"tetragonal_along_a": 0.391, "polar_along_c": 0.735, "antipolar_along_c": 0.717}, "mean_stress_in_the_plane_GPa": -8.4}, "gap_eV": {"r²SCAN+rVV10": 3.83, "HSE06": 4.92}}}}, "easiest_uniform_route": {"r²SCAN+rVV10": "by the tetragonal structure", "r²SCAN": "by the tetragonal structure", "PBEsol": "by the tetragonal structure", "LDA": "by the tetragonal structure", "HSE06": "by the tetragonal structure"}, "lowest_free_path_found": {"search": "PET-MAD relaxed 14 paths, towards 3 reversed states. The one that was kept, by its r²SCAN+rVV10 top, began as the route across the cation planes, taken by single rows of oxygen. It has 11 high summits in PET-MAD, of which r²SCAN+rVV10 refined 1.", "barrier_meV_per_formula_unit": {"r²SCAN+rVV10": 26.8, "r²SCAN": 28.0, "PBEsol": 25.8, "LDA": 26.1, "HSE06": 29.8}, "PET-MAD": {"deepest_well_on_the_way_under_both_polar_states_meV_per_formula_unit": 30}, "r²SCAN+rVV10": {"barrier_eV_per_cell": 0.86, "barrier_over_the_lowest_uniform_one": 0.31, "rows_of_oxygen_at_the_top": {"under a fifth of the way": 7, "on their way": 1, "over four fifths of the way": 0}}, "top": {"r²SCAN+rVV10": {"a_b_c_A": [5.106, 4.892, 5.192], "angles_deg": [90.5, 90.0, 90.0], "volume_per_cation_site_A3": 32.42, "by_element": {"La": {"coordination": 6.0, "bond_A": 2.354, "bader_charge_e": 2.11}, "Hf": {"coordination": 6.6, "bond_A": 2.106, "bader_charge_e": 2.71}, "O": {"coordination": 3.3, "bond_A": 2.107, "bader_charge_e": -1.36}}, "mean_anion_shifts_from_fluorite_A": {"tetragonal_along_a": 0.343, "polar_along_c": 0.346, "antipolar_along_c": 0.355}, "mean_stress_in_the_plane_GPa": -13.8}, "gap_eV": {"r²SCAN+rVV10": 4.14, "HSE06": 5.23}}}, "changes": {"from": "HfO2 with La on 6.25% of the cation sites and compensating vacancies on 1.56% of the O sites, as a (001) film at 0% biaxial strain", "the barrier to uniform reversal by the tetragonal structure, in meV per formula unit": {"r²SCAN+rVV10": 14.9, "r²SCAN": 15.0, "PBEsol": 9.5, "LDA": 3.0, "HSE06": 10.0, "methods_agree_on_the_sign": "yes"}, "the barrier to uniform reversal with the layers changing roles, in meV per formula unit": "Not compared, as the two cases' bands pass by different structures halfway.", "the barrier to uniform reversal across the cation planes, in meV per formula unit": {"r²SCAN+rVV10": -38.3, "r²SCAN": -40.4, "PBEsol": -39.5, "LDA": -38.1, "HSE06": -49.9, "methods_agree_on_the_sign": "yes"}, "the barrier on the lowest free path found, in meV per formula unit": {"r²SCAN+rVV10": -11.4, "LDA": -12.6, "methods_agree_on_the_sign": "yes among these, but there is no value in r²SCAN and PBEsol", "note": "The other case's record lists a doubt on this. The two paths lead to different reversed states, by different routes, which the methods can rank differently."}, "the polarisation that reverses by the tetragonal structure, in μC/cm²": {"r²SCAN+rVV10": 8.5, "r²SCAN": 9.3, "PBEsol": 8.4, "LDA": 7.1, "methods_agree_on_the_sign": "yes"}, "the polarisation that reverses across the cation planes, in μC/cm²": {"r²SCAN+rVV10": -2.7, "r²SCAN": -3.2, "PBEsol": -2.4, "LDA": -1.3, "methods_agree_on_the_sign": "yes"}}, "r²SCAN+rVV10_structure_at_the_top_by_the_tetragonal_structure": {"cell_A": [[10.211, 0.0, 0.0], [0.0, 9.784, 0.0], [0.053, -0.248, 10.428]], "fractional_positions": {"La": "0.9953 0.0023 0.0243; 0.2576 0.4928 0.2686", "Hf": "0.9907 0.0069 0.5297; 0.0106 0.2386 0.2832; 0.0081 0.2501 0.7767; 0.9953 0.5078 0.0244; 0.9931 0.5011 0.5238; 0.0093 0.7525 0.2840; 0.0093 0.7506 0.7736; 0.2514 0.9942 0.2816; 0.2617 0.0111 0.7786; 0.2357 0.2527 0.0209; 0.2433 0.2492 0.5324; 0.2495 0.5113 0.7822; 0.2513 0.7588 0.0236; 0.2386 0.7415 0.5280; 0.5082 0.9922 0.0055; 0.4885 0.0038 0.5253; 0.5114 0.2525 0.2867; 0.4976 0.2639 0.7807; 0.5110 0.5122 0.0189; 0.4917 0.5089 0.5346; 0.5180 0.7405 0.2836; 0.5087 0.7429 0.7745; 0.7551 0.0063 0.2804; 0.7530 0.0148 0.7690; 0.7313 0.2504 0.0310; 0.7398 0.2484 0.5278; 0.7652 0.5051 0.2778; 0.7651 0.5105 0.7820; 0.7390 0.7538 0.0328; 0.7383 0.7435 0.5335", "O": "0.1513 0.1230 0.1603; 0.1082 0.1080 0.4015; 0.1425 0.1111 0.6479; 0.1221 0.1300 0.8886; 0.0855 0.3586 0.1318; 0.1435 0.3549 0.4027; 0.0886 0.3599 0.6359; 0.1497 0.3751 0.8893; 0.1502 0.6114 0.1125; 0.1046 0.6186 0.3984; 0.1416 0.6066 0.6408; 0.1071 0.6216 0.8841; 0.1171 0.8560 0.1530; 0.1645 0.8579 0.3880; 0.0807 0.8533 0.6235; 0.1577 0.8671 0.8803; 0.3544 0.2864 0.1706; 0.3558 0.1278 0.4073; 0.3958 0.1296 0.6665; 0.3633 0.1255 0.9235; 0.4092 0.3735 0.4127; 0.3444 0.3799 0.6555; 0.3936 0.3814 0.9116; 0.4031 0.6410 0.1389; 0.3743 0.6424 0.4103; 0.3857 0.6354 0.6550; 0.3656 0.6326 0.8974; 0.3450 0.9281 0.1076; 0.4173 0.8959 0.3568; 0.3317 0.8973 0.6122; 0.4040 0.8860 0.8620; 0.6142 0.1182 0.1368; 0.6060 0.1044 0.3878; 0.6403 0.1098 0.6295; 0.6056 0.1244 0.8787; 0.5862 0.3740 0.1419; 0.6653 0.3519 0.3763; 0.5899 0.3608 0.6367; 0.6484 0.3775 0.8916; 0.6526 0.6186 0.1487; 0.6135 0.6010 0.3997; 0.6389 0.6128 0.6526; 0.6154 0.6263 0.8969; 0.5885 0.8614 0.1363; 0.6656 0.8507 0.3832; 0.5829 0.8595 0.6349; 0.6502 0.8770 0.8963; 0.8666 0.1469 0.1616; 0.8590 0.1379 0.4040; 0.8894 0.1412 0.6505; 0.8506 0.1492 0.8932; 0.8331 0.4008 0.1091; 0.9106 0.3946 0.3666; 0.8361 0.3981 0.6197; 0.9092 0.4001 0.8648; 0.9052 0.6243 0.1718; 0.8601 0.6358 0.4165; 0.8871 0.6370 0.6638; 0.8612 0.6385 0.9196; 0.8422 0.8778 0.1410; 0.9141 0.9026 0.3693; 0.8292 0.9024 0.6082; 0.8921 0.8900 0.8493"}}, "notes_on_the_results": {"doubts": ["In PET-MAD the free path passes through a structure 30 meV per formula unit below both polar states. The barrier that is given counts from the start, and the climb out of that structure is larger."]}, "run_times": ["tighter r²SCAN+rVV10 relaxations of the phases in our DFT code, 7 runs (95 atoms): 71 to 163 s each on 8 vCPUs (AMD EPYC 9755, Intel Xeon).", "one route's r²SCAN+rVV10 relaxations and elastic bands in our DFT code, with starts and steps from PET-MAD, 4 runs (95 atoms): 735 to 5,549 s each on 8 vCPUs (AMD EPYC 9755, Intel Xeon 6975P-C).", "a search for paths with PET-MAD, and its r²SCAN+rVV10 saddles in our DFT code, 2 runs (95 atoms): 1,061 to 2,162 s each on 16 vCPUs (Intel Xeon 6975P-C).", "r²SCAN+rVV10 single points in our DFT code, with a search for lower electronic states and Bader charges (95 atoms): 2,517 s on 8 vCPUs (Intel Xeon 6975P-C).", "the phases, bands and saddle relaxed again in r²SCAN, in our DFT code, with steps from PET-MAD (95 atoms): 3,532 s on 8 vCPUs (AMD EPYC 9755).", "tighter r²SCAN relaxations of the phases in our DFT code (95 atoms): 396 s on 8 vCPUs (AMD EPYC 9755).", "r²SCAN single points in our DFT code, with a search for lower electronic states (95 atoms): 1,464 s on 8 vCPUs (AMD EPYC 9755).", "the phases, bands and saddle relaxed again in PBEsol, in our DFT code, with steps from PET-MAD (95 atoms): 3,792 s on 8 vCPUs (AMD EPYC 9755).", "tighter PBEsol relaxations of the phases in our DFT code (95 atoms): 313 s on 8 vCPUs (AMD EPYC 9755).", "PBEsol single points in our DFT code, with a search for lower electronic states (95 atoms): 364 s on 8 vCPUs (AMD EPYC 9755).", "the phases, bands and saddle relaxed again in LDA, in our DFT code, with steps from PET-MAD (95 atoms): 3,418 s on 8 vCPUs (AMD EPYC 9755).", "tighter LDA relaxations of the phases in our DFT code (95 atoms): 260 s on 8 vCPUs (AMD EPYC 9755).", "LDA single points in our DFT code, with a search for lower electronic states (95 atoms): 235 s on 8 vCPUs (AMD EPYC 9755).", "HSE06 single points in our DFT code, with a search for lower electronic states (95 atoms): 89 s on one H100.", "r²SCAN+rVV10 single points in our DFT code, with a search for lower electronic states and Berry phases (95 atoms): 3,244 s on 8 vCPUs (AMD EPYC 9755).", "r²SCAN single points in our DFT code, with a search for lower electronic states and Berry phases (95 atoms): 3,915 s on 8 vCPUs (AMD EPYC 9755).", "PBEsol single points in our DFT code, with a search for lower electronic states and Berry phases (95 atoms): 1,244 s on 8 vCPUs (AMD EPYC 9755).", "LDA single points in our DFT code, with a search for lower electronic states and Berry phases (95 atoms): 929 s on 8 vCPUs (AMD EPYC 9755)."]}